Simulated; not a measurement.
{"formula": "SrLaTi2O6", "space_group": "I-42m", "property": "band gap", "method": {"name": "HSE06, without phonons or spin–orbit coupling", "program": "dft", "known_error": "In our tests HSE06 and r²SCAN disagreed on which magnets are half-metals, as on Co₂MnSi and Co₂FeSi, and we have no test of one spin's gap against measurement."}, "notes": ["Those differ slightly, which adds to the error of any difference between the runs, and can by itself fail a check.", "HSE06 exaggerates a metal's splitting of the spins, and can make a half-metal of one that really has no such gap, or no moments.", "The calculation keeps the crystal's symmetry, so it could miss a gap that needs orbitals or charges to order, or atoms to pair.", "The remaining notes are on the crystal's structure and ground state.", "r²SCAN+U can choose the wrong magnetic order, or give one to a crystal that really has none.", "A U can give moments to a compound with one d electron that really has none, as it does the metal SrVO₃, and VO₂, whose ions really pair."], "caution": "The crystal's structure or ground state is in some doubt; see the notes after the results.", "values": {"band_gap_eV": 0.0, "gap_of_one_spin_eV": 4.76, "sizes_of_the_largest_moments_within_atomic_spheres_μB": {"Ti": 0.34}}, "structure": {"cell": {"a": 5.526, "c": 7.934}, "sites": [["Sr", "2a", 0, 0, 0], ["La", "2b", 0, 0, 0.5], ["Ti", "4d", 0, 0.5, 0.25], ["O", "4c", 0, 0.5, 0], ["O", "8i", 0.207, 0.207, 0.2554]], "relaxed_in": "r²SCAN+U (U = 1.4 eV on Ti)", "starting_structure": "a calculated one, made by putting other elements into a structure from the Materials Project or the Crystallography Open Database and relaxing it with the learned potential PET-OMat"}, "ground_state": {"method": "r²SCAN+U", "program": "dft", "energy_above_hull_meV_per_atom": 11, "band_gap_eV": 0.0, "magnetic_order": "ferromagnetic"}, "notes_on_the_results": {"notes": ["It is a half-metal in HSE06: the minority spin has a gap of 4.76 eV, with the Fermi level about 4.6 eV above the gap's lower edge.", "In r²SCAN+U it is a half-metal too.", "The remaining notes are on the crystal's structure and ground state.", "Another structure of this formula, one built by analogy with a form of SrPrMn₂O₆, in space group Pc, lies 7 meV per atom below the crystal.", "The Ti ions lie on a symmetry axis and, by a rough count from the net moment, may have their d level partly filled, and no run started from a Jahn–Teller distortion that alternates from ion to ion. So r²SCAN+U could have missed a gap that needs such a distortion, or an order of the orbitals or charges.", "The crystal comes out as a metal with its U, which suits insulators: a U favours moments, and an order of charges or orbitals that would open a gap can be missed."]}, "run_times": {"this_property": ["HSE06 single point with band energies, 2 runs (10 atoms, 5×5×5 k-mesh, bands at 9 k-points, spin-polarised): 5.6 to 7.1 min each on 16 vCPUs (AMD EPYC).", "PBEsol+U single point, 3 runs (10 atoms, 3×3×3 k-mesh, spin-polarised): 7 to 19 s each on 4 vCPUs (AMD EPYC), summing to 37 s.", "PBEsol+U search for the lowest filling of the orbitals (10 atoms, 3×3×3 k-mesh, spin-polarised, light settings): 88 s on 4 vCPUs (AMD EPYC).", "PBEsol+U single point (10 atoms, 3×3×3 k-mesh, spin-polarised): 8 s on 4 vCPUs (AMD EPYC).", "Together these used 3.5 vCPU-hours."]}}